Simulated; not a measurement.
{"formula": "LiInAl2Cl8", "space_group": "P-3m1", "property": "band gap", "method": {"name": "HSE06, without phonons or spin–orbit coupling, but for the values that name the coupling", "program": "dft"}, "values": {"band_gap_eV": 5.34, "gap_type": "indirect", "valence_top_at": "H", "conduction_bottom_at": "A", "least_direct_gap_eV": 5.39, "least_direct_gap_at": "L", "band_gap_with_spin_orbit_eV": 5.28}, "structure": {"cell": {"a": 6.925, "c": 8.319}, "sites": [["Li", "1a", 0, 0, 0], ["In", "1b", 0, 0, 0.5], ["Al", "2d", "1/3", "2/3", 0.2831], ["Cl", "2d", "1/3", "2/3", 0.5384], ["Cl", "6i", 0.1655, 0.8345, 0.1931]], "relaxed_in": "r²SCAN+rVV10", "starting_structure": "a calculated one from the Alexandria database"}, "ground_state": {"method": "r²SCAN+rVV10", "program": "dft", "energy_above_hull_meV_per_atom": 49, "band_gap_eV": 4.71, "magnetic_order": "none"}, "notes_on_the_results": {"notes": ["The gap with spin–orbit coupling is HSE06's, less the 0.06 eV that the coupling takes from the gap in r²SCAN on this structure."], "on_the_method": {"known_error": "In our tests on ten ionic halides to which it gave 4 to 6 eV, HSE06 was 1.1 to 2.6 eV narrower than the measured band gap."}}, "run_times": {"this_property": ["HSE06 single point with band energies (12 atoms, 18 k-points, bands at 2 k-points): 19 s on 16 vCPUs (Intel Xeon).", "r²SCAN single point, 2 runs (12 atoms): 8 s (144 k-points) and 13 s (36 k-points) on 4 vCPUs.", "r²SCAN single point with band energies, 2 runs (12 atoms, 36 k-points): 10 s (bands at 9 k-points) and 30 s (bands at 25 k-points) on 4 vCPUs (Intel Xeon).", "r²SCAN+SOC single point with band energies (12 atoms, 36 k-points, with a search for the band edges over many further k-points): 13 s on 16 vCPUs (Intel Xeon).", "Together these used 13 vCPU-minutes.", "Of these, the runs added for a study of the band edges with spin–orbit coupling (methods run: r²SCAN, r²SCAN+SOC) used 7.5 vCPU-minutes.", "A calculation may also rest on runs that weren't added for it."]}}